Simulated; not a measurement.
{"formula": "Cs2BaV3F12", "space_group": "C2/m", "property": "electric field gradients and quadrupole couplings", "method": {"name": "r²SCAN+U (U = 1 eV on V)", "program": "dft", "known_error": "In our tests on 74 crystals, none a known magnet or with a U, 83 quadrupole couplings lay typically 10% from the measured ones, but small ones can be far off, and in four salts with nearly degenerate d orbitals Fe's Mössbauer splittings were mostly 1.6 to 3 times too large."}, "notes": ["The gradients are for atoms at rest. Vzz is the tensor's principal value of largest size. A coupling is the size of eQVzz/h, for the isotope's tabulated quadrupole moment Q (Stone, IAEA, INDC(NDS)-0833, 2021). A site's number counts its element's sites in the structure's order.", "The gradients are those of the magnetic state, whose order, uneven filling of the orbitals or slight distortion can give a site a gradient or an asymmetry that the structure's symmetry forbids. Where it makes a site's atoms differ, the largest is given. An NQR line leaves out the hyperfine field of that order, which would split it.", "The remaining notes are on the crystal's structure and ground state.", "r²SCAN+U can choose the wrong magnetic order, or give one to a crystal that really has none.", "With a U, an order of the d orbitals can distort a crystal far more than it really does."], "caution": "Some of these results are doubtful; see the notes after them.", "values": {"sites": {"Cs": {"Vzz_1e21_V_per_m2": -2.63, "asymmetry": 0.69, "isotope": "133Cs", "quadrupole_coupling_size_MHz": 0.218, "highest_NQR_line_MHz": 0.044}, "Ba": {"Vzz_1e21_V_per_m2": -13.1, "asymmetry": 0.6, "isotope": "137Ba", "quadrupole_coupling_size_MHz": 74.9, "highest_NQR_line_MHz": 39.6}, "V1": {"Vzz_1e21_V_per_m2": 6.95, "asymmetry": 0.99, "isotope": "51V", "quadrupole_coupling_size_MHz": 8.74, "highest_NQR_line_MHz": 1.68}, "V2": {"Vzz_1e21_V_per_m2": 2.45, "asymmetry": 0.92, "Vzz_axis": "towards a neighbouring F", "isotope": "51V", "quadrupole_coupling_size_MHz": 3.08, "highest_NQR_line_MHz": 0.598}, "F1": {"Vzz_1e21_V_per_m2": 4.82, "asymmetry": 0.68}, "F2": {"Vzz_1e21_V_per_m2": 6.82, "asymmetry": 0.09}, "F3": {"Vzz_1e21_V_per_m2": 7.33, "asymmetry": 0.2}, "F4": {"Vzz_1e21_V_per_m2": 4.75, "asymmetry": 0.21}}}, "structure": {"cell": {"a": 13.165, "b": 7.563, "c": 7.318, "beta": 123.15}, "sites": [["Cs", "4i", 0.3734, 0, 0.1637], ["Ba", "2a", 0, 0, 0], ["V", "2c", 0, 0, 0.5], ["V", "4f", 0.25, 0.25, 0.5], ["F", "4i", 0.1233, 0, 0.7996], ["F", "4i", 0.3031, 0, 0.5311], ["F", "8j", 0.0807, 0.1817, 0.4289], ["F", "8j", 0.1768, 0.231, 0.1824]], "relaxed_in": "r²SCAN+U (U = 1 eV on V)", "starting_structure": "a calculated one from the Alexandria database"}, "ground_state": {"method": "r²SCAN+U", "program": "dft", "energy_above_hull_meV_per_atom": 12, "magnetic_order": "ferromagnetic", "kind_of_order_is_decided_in_this_method": false}, "notes_on_the_results": {"notes": ["By Löwdin's projections, V1's d orbitals hold 3.10 electrons, and dxy + dx²−y² − (dxz + dyz)/2 − dz² is +0.27, with z along the axis of Vzz; V2's d orbitals hold 3.26 electrons, and dxy + dx²−y² − (dxz + dyz)/2 − dz² is +0.20, with z along the axis of Vzz. These counts move charge from anions to cations, so they compare only between sites with like neighbours, and to about 0.03 electron. A positive imbalance makes Vzz more positive, but uneven p orbitals, which aren't counted, often outweigh it.", "At Cs, Ba, F1, F2, F3 and F4, a coarser mesh of k-points may change the gradient by up to a quarter, or by 0.04 × 10²¹ V/m² where it is small.", "Where the asymmetry is near 1, Vzz's sign and axis say little.", "The remaining notes are on the crystal's structure and ground state.", "The crystal's relaxation moved far from the starting structure.", "The crystal's relaxation began in space group R-3m with 18 atoms in the primitive cell, and didn't keep that symmetry.", "The magnetic order is undecided, since the lowest states are too close to rank with confidence.", "The electrons with a U may settle in several states, and this is the lowest that a search found in this cell.", "The ground state's Fermi level lies about 0.3 eV above a gap of about 0.5 eV, with 1 electron between them for every 18 atoms, and about 0.3 eV below a gap of about 1.2 eV, with 2 holes between them for every 18 atoms.", "The crystal comes out as a metal with its U, which suits insulators: a U favours moments, and an order of charges or orbitals that would open a gap can be missed."]}, "run_times": {"this_property": ["r²SCAN+U single point with electric field gradients, 2 runs (18 atoms, spin-polarised): 74 s (675 k-points) and 2.2 min (300 k-points) on 16 vCPUs.", "r²SCAN+U single point (18 atoms, 400 k-points, spin-polarised): 2.3 min on 16 vCPUs (Intel Xeon).", "Together these used 92 vCPU-minutes."]}}